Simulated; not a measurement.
{"formula": "BaAg2SnS4", "space_group": "I222", "property": "vacancy", "of": {"defect": "Sn vacancy", "charge": 0}, "method": {"name": "r²SCAN supercell, relaxed in a fixed cell", "program": "dft", "known_error": "In 25 pure metals the vacancy's energy was 0.3 eV from the measured one on average and up to 1.1 eV off, and five vacancies other than O's in compounds with a gap were 0.2 to 1.1 eV too low; no alloy or metallic compound was checked, and of magnetic compounds only two oxides, whose O vacancies were 0.3 and 0.9 eV too high."}, "notes": ["It is in a supercell of 64 atoms that repeats every 12.9 Å.", "In the compound the chemical potential of Sn is at most its element's, and wherever it is lower, the vacancy costs less by as much.", "This functional tends to spread holes that may really be localised, with a distortion and a deep level, and no starting structure was made to localise a single one.", "Only the neutral defect was calculated, though in a crystal with a gap a charged one may cost less.", "The values leave out spin–orbit coupling.", "The remaining notes are on the crystal's structure and ground state.", "r²SCAN puts Cu's and Ag's filled d levels too high, so such a compound's gap is typically 0.6 to 1.1 eV too narrow, and can close."], "caution": "Some of these results are doubtful; see the notes after them.", "values": {"formation_energy_with_its_atom_put_in_its_element_eV": 3.22, "the_same_with_no_atom_moved_eV": 5.06, "element_as": "grey Sn (space group Fd-3m)", "change_of_net_moment_muB": 0.0}, "structure": {"cell": {"a": 6.862, "b": 7.232, "c": 8.188}, "sites": [["Ag", "4i", 0, 0, 0.3134], ["Ba", "2b", 0.5, 0, 0], ["Sn", "2d", 0, 0.5, 0], ["S", "8k", 0.2031, 0.3088, 0.1701]], "relaxed_in": "r²SCAN", "starting_structure": "a measured one from the Crystallography Open Database"}, "ground_state": {"method": "r²SCAN", "program": "dft", "energy_above_hull_meV_per_atom": 0, "magnetic_order": "none"}, "notes_on_the_results": {"notes": ["In the unrelaxed cell, electrons or holes crowd the bands, for which our own rough estimate has taken 1.03 eV off. Without such corrections, relaxing gains 2.26 eV.", "Relaxing moves the nearest atoms: 4 S by between 0.26 Å inwards and 0.21 Å outwards. That counts only the distance from the site, and the whole move is up to 1.04 Å. The distances that shorten by 0.4 Å or more, to under 3.6 Å, are 2 Ag–S from 3.82 to 2.48 Å, 1 S–S from 3.94 to 2.09 Å, 1 Ag–Ag from 7.51 to 2.93 Å, 2 Ag–S from 5.02 to 3.01 Å and 2 Ag–S from 5.81 to 3.50 Å. Further out, 2 Ag move by 2.4 Å.", "The crystal's gap in r²SCAN is 0.82 eV, and the vacancy leaves 2.0 holes in the valence band or near it. Electrons or holes crowd the band of so small a cell, and an estimate of that, 0.56 eV, has been taken off the energy. Even so, the vacancy's energy can lie 0.5 eV from a lone one's.", "One Ba lies 8.0 Å away, about as far as the supercell reaches, yet its bond to one Ag, which is 6.7 Å from the defect, goes from 3.93 to 3.81 Å. So the distortion may be that of the defect and its copies together, and a lone one's may differ. A learned potential (PET-OMat) gave DFT its first guess. It also pushed the atoms around this vacancy to look for other minima, and the lowest that it reached in that way led DFT to the form that counts. Such a search can miss a still lower one. Six further starting structures for DFT had a new bond or two between the vacancy's anions, or one anion moved into the empty site. Those gave no clearly lower form. Also relaxed: the same site from a starting structure with an anion in the empty site, 0.61 eV higher (its largest move is S's 2.11 Å and its shortest new contact is S–S at 2.08 Å); the same site from a starting structure with bonded anions, 0.80 eV higher (its largest move is S's 0.90 Å and its shortest new contact is S–S at 2.12 Å); the same site from the undistorted crystal, 0.81 eV higher (its largest move is Ba's 0.26 Å); the same site from a starting structure with bonded anions, 0.97 eV higher; the same site from a starting structure with bonded anions, 1.06 eV higher; the same site from a starting structure with bonded anions, 1.68 eV higher."]}, "run_times": {"this_property": ["The learned potential PET-OMat, relaxations of a supercell with a vacancy (63 atoms, 1 defect position): 44 s on 16 vCPUs (AMD EPYC).", "r²SCAN relaxation in a fixed cell, 10 runs (2×2×2 k-mesh): from 24 s (64 atoms, 5 steps) to 3.5 min (63 atoms, 13 steps) on 16 vCPUs, summing to 11 min.", "r²SCAN single point, 21 runs (63 atoms): from 16 s (2×2×2 k-mesh) to 2.5 min (2×2×2 k-mesh, spin-polarised) on 16 vCPUs, summing to 22 min.", "Together these used 9.1 vCPU-hours.", "Its runs, timed or not, include those on the perfect crystal, but not any shared ones behind its element's energy."]}}